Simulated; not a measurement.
{"formula": "K2SrSnTe4", "space_group": "I-42m", "property": "effective masses", "method": {"name": "r²SCAN+rVV10 without spin–orbit coupling or phonons, as the bare bands' conductivity masses, averaged over each edge's carriers at 300 K", "program": "The DFT code and BoltzTraP2 26.3.1", "known_error": "In our tests against HSE06 with spin–orbit coupling, r²SCAN's mean masses were 8% off for the electrons of 12 semiconductors and 13% off for the holes of nine, which were mostly too light."}, "notes": ["A carrier's mass is the harmonic mean over directions.", "The distance to the next band is the least at one k-point, among the states within 0.1 eV of the edge.", "Spin–orbit coupling on its heavy atoms can change the masses markedly.", "Coordinates of k are in the reciprocal axes of the conventional cell.", "The remaining notes are on the crystal's structure and ground state.", "Without spin–orbit coupling, a narrow gap in r²SCAN+rVV10 of a compound of Sb, Te, Hg or Tl can be too wide as well as too narrow."], "structure": {"cell": {"a": 8.447, "c": 8.022}, "sites": [["K", "4c", 0, 0.5, 0], ["Sr", "2a", 0, 0, 0], ["Sn", "2b", 0, 0, 0.5], ["Te", "8i", 0.1886, 0.1886, 0.2961]], "relaxed_in": "r²SCAN+rVV10", "starting_structure": "a calculated one, made by putting other elements into a structure from the Materials Project or the Crystallography Open Database and relaxing it with the learned potential PET-OMat"}, "values": {"electron_mass_mₑ": 0.41, "electron_masses_by_direction_mₑ": {"in the ab plane": 0.43, "along c": 0.38}, "electron_density_of_states_mass_mₑ": 0.39, "effective_density_of_conduction_states_at_300_K_per_cm3": 6.2e+18, "conduction_bottom_at": "zone-boundary point k = (1, 0, 0)", "distance_to_the_next_conduction_band_eV": 1.61, "hole_mass_mₑ": 0.96, "hole_masses_by_direction_mₑ": {"in the ab plane": 0.69, "along c": 4.6}, "hole_density_of_states_mass_mₑ": 1.3, "effective_density_of_valence_states_at_300_K_per_cm3": 3.9e+19, "valence_top_at": "zone-boundary point k = (1, 0, 0)", "distance_to_the_next_valence_band_eV": 0.06}, "ground_state": {"method": "r²SCAN+rVV10", "program": "dft", "energy_above_hull_meV_per_atom": 25, "magnetic_order": "none"}, "run_times": {"this_property": ["r²SCAN+rVV10 single point with band energies, 2 runs (8 atoms, 32 k-points): 23 s (bands at 27 k-points) and 30 s (bands at 49 k-points) on 4 vCPUs (Intel Xeon).", "r²SCAN+rVV10 single point with band energies, 4 runs (8 atoms, 32 k-points): from 11 s (bands at 320 k-points) to 34 s (bands at 231 k-points) on 16 vCPUs, summing to 93 s.", "BoltzTraP2, band interpolation and Boltzmann transport (8 atoms, 5 bands, 425 irreducible k-points): 10 s on 4 vCPUs (AMD EPYC).", "Together these used 29 vCPU-minutes."]}}